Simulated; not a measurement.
{"formula": "LaBi5O9", "space_group": "Cm", "property": "dielectric response", "method": {"name": "r²SCAN perturbation theory, at 0 K", "program": "dft", "known_error": "In our tests of r²SCAN on salts of Pb or Bi, without spin–orbit coupling, no electronic permittivity under 10 was compared with a measurement."}, "notes": ["r²SCAN can greatly overstate the polar distortion of a salt of Pb or Bi, and the frequencies and the static permittivity may then be well off.", "The indices and the reflectance, at normal incidence, hold well below the gap and above the vibrations, and the polarisability is by Clausius and Mossotti's relation. A single permittivity is a mean over directions, and the single index and the reflectance follow from the mean electronic permittivity. The principal indices are listed lowest first, and the birefringence is their spread.", "Tensors have x along a and y in the plane of a and b, and a Born tensor is that of the atom at its site's listed position, with a row for each direction of the field. An element's sites are numbered in the structure's order.", "The listed frequencies are harmonic, at Γ and transverse, with each degenerate set given once, and a negative one is imaginary. Stability away from Γ wasn't calculated.", "The remaining notes are on the crystal's structure and ground state.", "The gap in r²SCAN is typically 20 to 30% too narrow, by our tests."], "caution": "The crystal's structure or ground state is in some doubt; see the notes after the results.", "structure": {"cell": {"a": 18.819, "b": 3.968, "c": 6.908, "beta": 97.45}, "sites": [["La", "2a", 0, 0, 0], ["Bi", "2a", 0.1577, 0, 0.3979], ["Bi", "2a", 0.3307, 0, 0.0764], ["Bi", "2a", 0.4778, 0, 0.4919], ["Bi", "2a", 0.6626, 0, 0.8857], ["Bi", "2a", 0.8267, 0, 0.6267], ["O", "2a", 0.0484, 0, 0.3526], ["O", "2a", 0.1464, 0, 0.055], ["O", "2a", 0.2764, 0, 0.7711], ["O", "2a", 0.3619, 0, 0.4539], ["O", "2a", 0.4463, 0, 0.1402], ["O", "2a", 0.5516, 0, 0.8506], ["O", "2a", 0.6541, 0, 0.557], ["O", "2a", 0.8605, 0, 0.9573], ["O", "2a", 0.9445, 0, 0.6534]], "relaxed_in": "r²SCAN", "starting_structure": "a calculated one from the Materials Project"}, "values": {"static_permittivity": null, "electronic_permittivity": 5.66, "ionic_permittivity": null, "refractive_index": 2.38, "principal_refractive_indices": [2.33, 2.385, 2.424], "birefringence": 0.094, "reflectance_below_the_gap": 0.167, "electronic_polarisability_Å3_per_formula_unit": 37.2, "static_permittivity_tensor": null, "electronic_permittivity_tensor": [[5.43, 0, -0.03], [0, 5.87, 0], [-0.03, 0, 5.69]], "born_charges_e": [{"site": "La", "mean": 4.24, "tensor": [[4.3, 0, -0.1], [0, 4.09, 0], [0.02, 0, 4.34]]}, {"site": "Bi1", "mean": 3.71, "tensor": [[3.57, 0, 0.54], [0, 3.55, 0], [0.6, 0, 4.02]]}, {"site": "Bi2", "mean": 3.91, "tensor": [[3.1, 0, 1.2], [0, 3.87, 0], [1.5, 0, 4.77]]}, {"site": "Bi3", "mean": 4.46, "tensor": [[4.64, 0, 0.04], [0, 4.51, 0], [-0.11, 0, 4.22]]}, {"site": "Bi4", "mean": 3.85, "tensor": [[4.15, 0, -0.63], [0, 3.97, 0], [-0.58, 0, 3.41]]}, {"site": "Bi5", "mean": 4.32, "tensor": [[4.07, 0, -1.06], [0, 5.53, 0], [-1.34, 0, 3.37]]}, {"site": "O1", "mean": -2.59, "tensor": [[-3.6, 0, -0.1], [0, -2.03, 0], [-0.2, 0, -2.13]]}, {"site": "O2", "mean": -2.81, "tensor": [[-1.93, 0, 0.48], [0, -3.06, 0], [0.38, 0, -3.42]]}, {"site": "O3", "mean": -3.17, "tensor": [[-2.41, 0, -0.04], [0, -3.67, 0], [-0.05, 0, -3.43]]}, {"site": "O4", "mean": -2.9, "tensor": [[-3.0, 0, 0.12], [0, -2.84, 0], [0.38, 0, -2.85]]}, {"site": "O5", "mean": -2.72, "tensor": [[-3.02, 0, -0.04], [0, -2.21, 0], [-0.51, 0, -2.92]]}, {"site": "O6", "mean": -2.54, "tensor": [[-3.53, 0, -0.27], [0, -2.05, 0], [-0.18, 0, -2.05]]}, {"site": "O7", "mean": -2.6, "tensor": [[-1.69, 0, -0.06], [0, -3.26, 0], [0.01, 0, -2.85]]}, {"site": "O8", "mean": -2.48, "tensor": [[-1.72, 0, -0.01], [0, -3.45, 0], [-0.19, 0, -2.27]]}, {"site": "O9", "mean": -2.68, "tensor": [[-2.91, 0, -0.06], [0, -2.93, 0], [0.27, 0, -2.2]]}], "infrared_active_frequencies_cm-1": [-74, 42, 47, 53, 63, 67, 79, 84, 86, 98, 107, 113, 117, 131, 152, 160, 163, 170, 194, 209, 226, 236, 246, 270, 284, 303, 315, 318, 331, 344, 354, 363, 392, 408, 419, 423, 442, 459, 481, 508, 560, 620], "permittivity_that_each_adds": null, "other_optical_frequencies_cm-1": [], "highest_polar_longitudinal_frequency_cm-1": 643}, "ground_state": {"method": "r²SCAN", "program": "dft", "energy_above_hull_meV_per_atom": 77, "magnetic_order": "none"}, "notes_on_the_results": {"notes": ["Light that passes straight through the layers has indices of 2.385 and 2.424, which differ by 0.038.", "The static permittivity is too unsure to count as a result. A vibration at Γ is imaginary, at 74i cm⁻¹, so in r²SCAN the crystal would distort, unless zero-point motion or heat holds it. The ions' response holds only at a minimum. Moving the atoms along the vibration at 74i cm⁻¹ would lower the space group to P1. From the electrons and the real vibrations alone, the static permittivity would be 42.9 along b, and from 22.3 to 42.7 in the plane of a and c, with a mean of 35.9.", "The lowest optical vibration's kinetic energy is 67% Bi and 32% O, and the highest one's 95% O.", "By site, the lowest vibration's kinetic energy is 59% Bi5, 16% O4 and 12% O3.", "The remaining notes are on the crystal's structure and ground state.", "The crystal's relaxation moved far from the starting structure."]}, "run_times": {"this_property": ["r²SCAN DFPT Γ-point phonons, permittivity and Born charges with their ground state (15 atoms, 60 k-points, further k-points of its own for the field's response): 1.8 min on 16 vCPUs (AMD EPYC)."]}}